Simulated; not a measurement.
{"series": "ZrO2 with n C on anion sites and n anion vacancies, in a cell of 32 formula units, stress-free", "what_changes": "the number n", "about": "These values are gathered from the members' own records, and the series may have further members that aren't given here. A pair of members is compared in the methods that have both. The methods disagree on it if two put it in opposite orders, each by more than any stated margin, and it's otherwise too close to tell if one is within that margin. Signs are counted likewise. A percentage is null where the mean size is within the margin. Agreement between methods doesn't show that they're right.", "quantities": [{"quantity": "the monoclinic (P2₁/c) phase's energy over the polar phase's, in meV per formula unit", "methods_and_checks": ["DFT, from structures that the learned potential PET-MAD proposed. Each semilocal functional has its own relaxations, and any other method is a single point on those of r²SCAN+rVV10. The nearest checks against measurements follow, for r²SCAN+rVV10. The tetragonal phase's energy over the monoclinic's at 0 K, against the heats of that change in hot HfO2 and ZrO2: 28% too high on 2 values (mark 30%); the change is 98% off. This missed our marks. Whether the dopants with which one lab found a high remanent polarisation (Y, La, Sr, Ba, Nd, Sm and Er) favour polar over monoclinic HfO2, at 6.25%, more than those with a low one (Al, Ga, In, Mg, Co and Ni): 42 of 42 pairs go the right way. This met our marks. The order within either group wasn't tested. Which way HfO2's phases move with more Y, Sr, Ba, Mg or Ce, against experiment: 5 of 6 go the right way. This met our marks. The wrong one is Mg's."], "members": [{"member": "n = 0 (Zr32O64)", "r²SCAN+rVV10": -34.2, "r²SCAN": -50.4, "PBEsol": -52.7, "LDA": -39.5, "HSE06": -62.7, "RPA@r²SCAN": -39.3}, {"member": "n = 1 (Zr32CO62)", "r²SCAN+rVV10": -43.6, "r²SCAN": -60.0, "PBEsol": -61.7, "LDA": -47.9, "HSE06": -73.0}, {"member": "n = 2 (Zr32C2O60)", "r²SCAN": -41.8, "PBEsol": -43.8, "LDA": -28.1, "HSE06": -56.5}]}, {"quantity": "the tetragonal (P4₂/nmc) phase's energy over the polar phase's, in meV per formula unit", "methods_and_checks": ["DFT, from structures that the learned potential PET-MAD proposed. Each semilocal functional has its own relaxations, and any other method is a single point on those of r²SCAN+rVV10. The nearest checks against measurements follow, for r²SCAN+rVV10. The tetragonal phase's energy over the monoclinic's at 0 K, against the heats of that change in hot HfO2 and ZrO2: 28% too high on 2 values (mark 30%); the change is 98% off. This missed our marks. Whether the dopants with which one lab found a high remanent polarisation (Y, La, Sr, Ba, Nd, Sm and Er) favour polar over monoclinic HfO2, at 6.25%, more than those with a low one (Al, Ga, In, Mg, Co and Ni): 42 of 42 pairs go the right way. This met our marks. The order within either group wasn't tested. Which way HfO2's phases move with more Y, Sr, Ba, Mg or Ce, against experiment: 5 of 6 go the right way. This met our marks. The wrong one is Mg's."], "members": [{"member": "n = 0 (Zr32O64)", "r²SCAN+rVV10": 26.8, "r²SCAN": 30.4, "PBEsol": 26.0, "LDA": 10.1, "HSE06": 31.7, "RPA@r²SCAN": 24.3}, {"member": "n = 1 (Zr32CO62)", "r²SCAN+rVV10": 2.4, "r²SCAN": 7.8, "PBEsol": 2.3, "LDA": -14.8, "HSE06": 9.4}, {"member": "n = 2 (Zr32C2O60)", "r²SCAN": -3.5, "PBEsol": -9.2, "LDA": -26.8, "HSE06": -2.7}]}, {"quantity": "the polar phase's gap, in eV", "methods_and_checks": ["DFT, from structures that the learned potential PET-MAD proposed. Each semilocal functional has its own relaxations, and any other method is a single point on those of r²SCAN+rVV10. The gap counts a defect's level. The nearest checks against measurements follow. The HSE06 gap, against a film of Hf0.5Zr0.5O2: 6% too high on 1 value (mark 10%). This met our marks."], "members": [{"member": "n = 0 (Zr32O64)", "r²SCAN+rVV10": 4.4, "r²SCAN": 4.4, "PBEsol": 3.87, "LDA": 3.9, "HSE06": 5.52, "G₀W₀@r²SCAN": 5.76}, {"member": "n = 1 (Zr32CO62)", "r²SCAN+rVV10": 2.85, "r²SCAN": 2.89, "PBEsol": 2.51, "LDA": 2.47, "HSE06": 3.65}, {"member": "n = 2 (Zr32C2O60)", "r²SCAN+rVV10": 2.51, "r²SCAN": 2.55, "PBEsol": 2.2, "LDA": 2.16, "HSE06": 3.26}], "agreement": {"margin": 0.03, "all methods": {"on_each_member's_sign": {"agree": 3, "disagree": 0}, "on_each_pair's_order": {"agree": 3, "disagree": 0}}, "r²SCAN against r²SCAN+rVV10": {"on_each_member's_sign": {"agree": 3, "disagree": 0}, "on_each_pair's_order": {"agree": 3, "disagree": 0}, "mean_difference": 0.0267, "mean_absolute_difference_as_percent_of_the_mean_size": 0.8, "mean_absolute_difference_in_changes_between_members_as_percent_of_their_mean_size": 2.1}, "PBEsol against r²SCAN+rVV10": {"on_each_member's_sign": {"agree": 3, "disagree": 0}, "on_each_pair's_order": {"agree": 3, "disagree": 0}, "mean_difference": -0.393, "mean_absolute_difference_as_percent_of_the_mean_size": 12.1, "mean_absolute_difference_in_changes_between_members_as_percent_of_their_mean_size": 11.6}, "LDA against r²SCAN+rVV10": {"on_each_member's_sign": {"agree": 3, "disagree": 0}, "on_each_pair's_order": {"agree": 3, "disagree": 0}, "mean_difference": -0.41, "mean_absolute_difference_as_percent_of_the_mean_size": 12.6, "mean_absolute_difference_in_changes_between_members_as_percent_of_their_mean_size": 7.9}, "HSE06 against r²SCAN+rVV10": {"on_each_member's_sign": {"agree": 3, "disagree": 0}, "on_each_pair's_order": {"agree": 3, "disagree": 0}, "mean_difference": 0.89, "mean_absolute_difference_as_percent_of_the_mean_size": 27.4, "mean_absolute_difference_in_changes_between_members_as_percent_of_their_mean_size": 19.6}}}, {"quantity": "the barrier to uniform reversal by the tetragonal structure, in meV per formula unit", "methods_and_checks": ["DFT, from structures that the learned potential PET-MAD proposed. Each semilocal functional has its own relaxations, and any other method is a single point on those of r²SCAN+rVV10. A barrier is its top over the starting state, so it leaves out the larger climb from any lower structure on the way. Barriers have no measured values. The nearest checks against measurements follow, for r²SCAN+rVV10. The steepest slope of a uniform reversal's energy against its polarisation, on the route where it's least, against the coercive fields along c of (111) HfO2 films with Ce, Y or Zr: 7.7 times as large on 5 values (mark 50%). This missed our marks. Films switch by nuclei and moving walls."], "members": [{"member": "n = 0 (Zr32O64)", "r²SCAN+rVV10": 42.2, "r²SCAN": 40.8, "PBEsol": 41.5, "LDA": 39.0, "HSE06": 41.1, "RPA@r²SCAN": 45.6}, {"member": "n = 1 (Zr32CO62)", "r²SCAN+rVV10": 17.1, "r²SCAN": 17.7, "PBEsol": 17.4, "LDA": 13.4, "HSE06": 18.0}, {"member": "n = 2 (Zr32C2O60)", "note": "No value, as the reversed state relaxed to a structure nearer to the tetragonal phase."}], "agreement": {"margin": 2.0, "all methods": {"on_each_member's_sign": {"agree": 2, "disagree": 0}, "on_each_pair's_order": {"agree": 1, "disagree": 0}}, "r²SCAN against r²SCAN+rVV10": {"on_each_member's_sign": {"agree": 2, "disagree": 0}, "on_each_pair's_order": {"agree": 1, "disagree": 0}, "mean_difference": -0.4, "mean_absolute_difference_as_percent_of_the_mean_size": 3.4, "mean_absolute_difference_in_changes_between_members_as_percent_of_their_mean_size": 8.0}, "PBEsol against r²SCAN+rVV10": {"on_each_member's_sign": {"agree": 2, "disagree": 0}, "on_each_pair's_order": {"agree": 1, "disagree": 0}, "mean_difference": -0.2, "mean_absolute_difference_as_percent_of_the_mean_size": 1.7, "mean_absolute_difference_in_changes_between_members_as_percent_of_their_mean_size": 4.0}, "LDA against r²SCAN+rVV10": {"on_each_member's_sign": {"agree": 2, "disagree": 0}, "on_each_pair's_order": {"agree": 1, "disagree": 0}, "mean_difference": -3.45, "mean_absolute_difference_as_percent_of_the_mean_size": 11.6, "mean_absolute_difference_in_changes_between_members_as_percent_of_their_mean_size": 2.0}, "HSE06 against r²SCAN+rVV10": {"on_each_member's_sign": {"agree": 2, "disagree": 0}, "on_each_pair's_order": {"agree": 1, "disagree": 0}, "mean_difference": -0.1, "mean_absolute_difference_as_percent_of_the_mean_size": 3.4, "mean_absolute_difference_in_changes_between_members_as_percent_of_their_mean_size": 8.0}}}, {"quantity": "the barrier to uniform reversal across the cation planes, in meV per formula unit", "methods_and_checks": ["DFT, from structures that the learned potential PET-MAD proposed. Each semilocal functional has its own relaxations, and any other method is a single point on those of r²SCAN+rVV10. A barrier is its top over the starting state, so it leaves out the larger climb from any lower structure on the way. Barriers have no measured values. The nearest checks against measurements follow, for r²SCAN+rVV10. The steepest slope of a uniform reversal's energy against its polarisation, on the route where it's least, against the coercive fields along c of (111) HfO2 films with Ce, Y or Zr: 7.7 times as large on 5 values (mark 50%). This missed our marks. Films switch by nuclei and moving walls."], "members": [{"member": "n = 0 (Zr32O64)", "r²SCAN+rVV10": 129.1, "r²SCAN": 142.4, "PBEsol": 134.8, "LDA": 130.7, "HSE06": 163.8, "RPA@r²SCAN": 144.0}, {"member": "n = 1 (Zr32CO62)", "r²SCAN+rVV10": 156.0, "r²SCAN": 167.2, "PBEsol": 157.7, "LDA": 156.2, "HSE06": 187.7}, {"member": "n = 2 (Zr32C2O60)", "note": "No value, as the reversed state distorted past our own limits for counting it as that phase, or changed its variant."}], "agreement": {"margin": 2.0, "all methods": {"on_each_member's_sign": {"agree": 2, "disagree": 0}, "on_each_pair's_order": {"agree": 1, "disagree": 0}}, "r²SCAN against r²SCAN+rVV10": {"on_each_member's_sign": {"agree": 2, "disagree": 0}, "on_each_pair's_order": {"agree": 1, "disagree": 0}, "mean_difference": 12.2, "mean_absolute_difference_as_percent_of_the_mean_size": 8.6, "mean_absolute_difference_in_changes_between_members_as_percent_of_their_mean_size": 7.8}, "PBEsol against r²SCAN+rVV10": {"on_each_member's_sign": {"agree": 2, "disagree": 0}, "on_each_pair's_order": {"agree": 1, "disagree": 0}, "mean_difference": 3.7, "mean_absolute_difference_as_percent_of_the_mean_size": 2.6, "mean_absolute_difference_in_changes_between_members_as_percent_of_their_mean_size": 14.9}, "LDA against r²SCAN+rVV10": {"on_each_member's_sign": {"agree": 2, "disagree": 0}, "on_each_pair's_order": {"agree": 1, "disagree": 0}, "mean_difference": 0.9, "mean_absolute_difference_as_percent_of_the_mean_size": 0.6, "mean_absolute_difference_in_changes_between_members_as_percent_of_their_mean_size": 5.2}, "HSE06 against r²SCAN+rVV10": {"on_each_member's_sign": {"agree": 2, "disagree": 0}, "on_each_pair's_order": {"agree": 1, "disagree": 0}, "mean_difference": 33.2, "mean_absolute_difference_as_percent_of_the_mean_size": 23.3, "mean_absolute_difference_in_changes_between_members_as_percent_of_their_mean_size": 11.2}}}, {"quantity": "the barrier on the lowest free path found, in meV per formula unit", "methods_and_checks": ["DFT, from structures that the learned potential PET-MAD proposed. Each semilocal functional has its own relaxations, and any other method is a single point on those of r²SCAN+rVV10. A barrier is its top over the starting state, so it leaves out the larger climb from any lower structure on the way. On a free path the rows of atoms needn't reverse in step, so its barrier depends on the cell's size. The main method is r²SCAN+rVV10. The other methods have only the saddle that is highest in the main one. Barriers have no measured values. The nearest checks against measurements follow, for r²SCAN+rVV10. The steepest slope of a uniform reversal's energy against its polarisation, on the route where it's least, against the coercive fields along c of (111) HfO2 films with Ce, Y or Zr: 7.7 times as large on 5 values (mark 50%). This missed our marks. Films switch by nuclei and moving walls."], "members": [{"member": "n = 0 (Zr32O64)", "note": "Its rows are in step at its top.", "r²SCAN+rVV10": 42.2, "r²SCAN": 40.8, "PBEsol": 41.6, "LDA": 38.3, "HSE06": 40.9}, {"member": "n = 1 (Zr32CO62)", "note": "Its rows are in step at its top.", "r²SCAN+rVV10": 15.5, "r²SCAN": 16.5, "PBEsol": 15.4, "LDA": 9.8, "HSE06": 16.9}, {"member": "n = 2 (Zr32C2O60)", "note": "Its rows are in step at its top. Not every route had a reversed state to search towards. Its own record lists a doubt. In r²SCAN no saddle was found near the free path's top, so it has no value there. The structure found as the free path's top lies no higher than an end of its path in HSE06 (43.7 meV per formula unit), so it's no top there, and isn't given as a barrier.", "r²SCAN+rVV10": 44.5, "PBEsol": 44.5, "LDA": 48.1}], "agreement": {"margin": 2.0, "all methods": {"on_each_member's_sign": {"agree": 3, "disagree": 0}, "on_each_pair's_order": {"agree": 3, "disagree": 0}}, "PBEsol against r²SCAN+rVV10": {"on_each_member's_sign": {"agree": 3, "disagree": 0}, "on_each_pair's_order": {"agree": 3, "disagree": 0}, "mean_difference": -0.233, "mean_absolute_difference_as_percent_of_the_mean_size": 0.7, "mean_absolute_difference_in_changes_between_members_as_percent_of_their_mean_size": 2.1}, "LDA against r²SCAN+rVV10": {"on_each_member's_sign": {"agree": 3, "disagree": 0}, "on_each_pair's_order": {"agree": 3, "disagree": 0}, "mean_difference": -2.0, "mean_absolute_difference_as_percent_of_the_mean_size": 12.9, "mean_absolute_difference_in_changes_between_members_as_percent_of_their_mean_size": 32.1}, "r²SCAN against r²SCAN+rVV10": {"on_each_member's_sign": {"agree": 2, "disagree": 0}, "on_each_pair's_order": {"agree": 1, "disagree": 0}, "mean_difference": -0.2, "mean_absolute_difference_as_percent_of_the_mean_size": 4.2, "mean_absolute_difference_in_changes_between_members_as_percent_of_their_mean_size": 9.0}, "HSE06 against r²SCAN+rVV10": {"on_each_member's_sign": {"agree": 2, "disagree": 0}, "on_each_pair's_order": {"agree": 1, "disagree": 0}, "mean_difference": 0.05, "mean_absolute_difference_as_percent_of_the_mean_size": 4.7, "mean_absolute_difference_in_changes_between_members_as_percent_of_their_mean_size": 10.1}}}, {"quantity": "the polarisation that reverses by the tetragonal structure, in μC/cm²", "methods_and_checks": ["DFT, from structures that the learned potential PET-MAD proposed. Each semilocal functional has its own relaxations, and any other method is a single point on those of r²SCAN+rVV10. The nearest checks against measurements follow, for r²SCAN+rVV10. The polarisation by the tetragonal route, against spontaneous ones inferred from Y-doped HfO2 films: 12% off on 3 values (mark 20%). This met our marks. That polarisation, against √3 times the remanent one of (111) HfO2 films with Ce, Y or Zr: 2.1 times as large on 5 values (mark 20%); the changes are 46% off; 2 of 2 go the right way. This missed our marks. A remanent value counts only the part of a film that is polar and switches."], "members": [{"member": "n = 0 (Zr32O64)", "r²SCAN+rVV10": 53.7, "r²SCAN": 51.7, "PBEsol": 54.5, "LDA": 56.4}, {"member": "n = 1 (Zr32CO62)", "r²SCAN+rVV10": 46.1, "r²SCAN": 44.5, "PBEsol": 47.0, "LDA": 48.4}, {"member": "n = 2 (Zr32C2O60)", "note": "No value, as the reversed state relaxed to a structure nearer to the tetragonal phase."}], "agreement": {"margin": 0.3, "all methods": {"on_each_member's_sign": {"agree": 2, "disagree": 0}, "on_each_pair's_order": {"agree": 1, "disagree": 0}}, "r²SCAN against r²SCAN+rVV10": {"on_each_member's_sign": {"agree": 2, "disagree": 0}, "on_each_pair's_order": {"agree": 1, "disagree": 0}, "mean_difference": -1.8, "mean_absolute_difference_as_percent_of_the_mean_size": 3.6, "mean_absolute_difference_in_changes_between_members_as_percent_of_their_mean_size": 5.3}, "PBEsol against r²SCAN+rVV10": {"on_each_member's_sign": {"agree": 2, "disagree": 0}, "on_each_pair's_order": {"agree": 1, "disagree": 0}, "mean_difference": 0.85, "mean_absolute_difference_as_percent_of_the_mean_size": 1.7, "mean_absolute_difference_in_changes_between_members_as_percent_of_their_mean_size": 1.3}, "LDA against r²SCAN+rVV10": {"on_each_member's_sign": {"agree": 2, "disagree": 0}, "on_each_pair's_order": {"agree": 1, "disagree": 0}, "mean_difference": 2.5, "mean_absolute_difference_as_percent_of_the_mean_size": 5.0, "mean_absolute_difference_in_changes_between_members_as_percent_of_their_mean_size": 5.3}}}, {"quantity": "the polarisation that reverses across the cation planes, in μC/cm²", "methods_and_checks": ["DFT, from structures that the learned potential PET-MAD proposed. Each semilocal functional has its own relaxations, and any other method is a single point on those of r²SCAN+rVV10. The nearest checks against measurements follow, for r²SCAN+rVV10. The polarisation by the tetragonal route, against spontaneous ones inferred from Y-doped HfO2 films: 12% off on 3 values (mark 20%). This met our marks. That polarisation, against √3 times the remanent one of (111) HfO2 films with Ce, Y or Zr: 2.1 times as large on 5 values (mark 20%); the changes are 46% off; 2 of 2 go the right way. This missed our marks. A remanent value counts only the part of a film that is polar and switches."], "members": [{"member": "n = 0 (Zr32O64)", "r²SCAN+rVV10": 66.5, "r²SCAN": 67.8, "PBEsol": 66.2, "LDA": 66.1}, {"member": "n = 1 (Zr32CO62)", "r²SCAN+rVV10": 74.0, "r²SCAN": 75.0, "PBEsol": 73.7, "LDA": 74.2}, {"member": "n = 2 (Zr32C2O60)", "note": "No value, as the reversed state distorted past our own limits for counting it as that phase, or changed its variant."}], "agreement": {"margin": 0.3, "all methods": {"on_each_member's_sign": {"agree": 2, "disagree": 0}, "on_each_pair's_order": {"agree": 1, "disagree": 0}}, "r²SCAN against r²SCAN+rVV10": {"on_each_member's_sign": {"agree": 2, "disagree": 0}, "on_each_pair's_order": {"agree": 1, "disagree": 0}, "mean_difference": 1.15, "mean_absolute_difference_as_percent_of_the_mean_size": 1.6, "mean_absolute_difference_in_changes_between_members_as_percent_of_their_mean_size": 4.0}, "PBEsol against r²SCAN+rVV10": {"on_each_member's_sign": {"agree": 2, "disagree": 0}, "on_each_pair's_order": {"agree": 1, "disagree": 0}, "mean_difference": -0.3, "mean_absolute_difference_as_percent_of_the_mean_size": 0.4, "mean_absolute_difference_in_changes_between_members_as_percent_of_their_mean_size": 0.0}, "LDA against r²SCAN+rVV10": {"on_each_member's_sign": {"agree": 2, "disagree": 0}, "on_each_pair's_order": {"agree": 1, "disagree": 0}, "mean_difference": -0.1, "mean_absolute_difference_as_percent_of_the_mean_size": 0.4, "mean_absolute_difference_in_changes_between_members_as_percent_of_their_mean_size": 8.0}}}]}